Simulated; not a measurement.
{"formula": "La2YSnN", "space_group": "P4/mmm", "property": "orbital make-up of the electronic states", "method": {"name": "r²SCAN+rVV10, with Löwdin's projections of the states", "program": "our DFT code", "known_error": "In our tests on 61 crystals, our DFT code and VASP agreed within 0.05 eV on a centre and 1 point on a share nine times in ten, but another choice of orbitals often changes a share by 10 to 60% of itself, and typically moves a centre by 0.1 eV, or by 0.3 for an early metal's d and 0.7 for a metal's p."}, "notes": ["Our DFT code projects the states on free atoms' orbitals, made orthogonal by Löwdin's method, and our own script averages over energy, so counts and shares are approximate.", "A shell's centre is the mean energy of the middle 80% of its filled states, over all its element's atoms, and its marks are the means around their 10% and 90% points. Its count includes its share of the bonds, so a formally empty shell has one too.", "What a shell has below the lowest energy that is counted, as in the 2s bands of N, O and F, is left out, so its count can be short.", "Energies are from the Fermi level, and states are counted down to −12 eV, or −17 for Sn 5s. A shell may have gaps between its marks, so its centre is a mean and needn't be a level. Weight in a distant band can pull a mark far out, and the centre too.", "Densities of states are of both spins, and are converged to about 5%, except beside narrow peaks and in dips. Those at the Fermi level are averaged over about 0.1 eV, so beside a steep edge they take in its tail.", "The rest of the states lies in shells that aren't named, such as most elements' outer s, or in no orbital, as between the atoms. Most metals' empty p shells aren't projected on, so their neighbours' counts and shares take in part of that weight.", "The d shells of La and Y are wide enough to take in part of the neighbours' states, so their weight in the filled states and at the Fermi level can be too high.", "The f shell of La is empty in the free atom, so its count is mixed in from other states, and its weight in the filled states and at the Fermi level depends much on the projection.", "These states are calculated without spin–orbit coupling, which would split Sn 5p."], "values": {"filled_shells": {"La 5d": {"electrons_per_atom": 2.0, "centre_eV": -2.23, "lower_mark_eV": -5.3, "upper_mark_eV": -0.3}, "La 4f": {"electrons_per_atom": 0.2, "centre_eV": -2.12, "lower_mark_eV": -4.0, "upper_mark_eV": -0.2}, "Y 4d": {"electrons_per_atom": 1.7, "centre_eV": -2.1, "lower_mark_eV": -5.0, "upper_mark_eV": -0.2}, "Sn 5s": {"electrons_per_atom": 1.3, "centre_eV": -7.47, "lower_mark_eV": -7.8, "upper_mark_eV": -7.0}, "Sn 5p": {"electrons_per_atom": 2.9, "centre_eV": -2.22, "lower_mark_eV": -3.1, "upper_mark_eV": -1.5}, "N 2p": {"electrons_per_atom": 3.9, "centre_eV": -3.49, "lower_mark_eV": -4.6, "upper_mark_eV": -2.4}}, "states_at_the_fermi_level_per_eV_per_atom": 0.67, "mean_states_per_eV_per_atom_in_ranges_from_the_fermi_level": {"−1.5 to 0 eV": 0.3, "−0.3 to 0 eV": 0.59, "0 to 0.3 eV": 0.85, "0 to 1.5 eV": 0.98}, "shares_at_the_fermi_level_percent": {"La 5d": 50, "Y 4d": 26, "La 4f": 8, "Sn 5p": 7, "N 2p": 3, "Sn 5s": 1, "the rest": 6}, "states_at_the_fermi_level_per_eV_per_atom_of_its_element": {"La 5d": 0.84, "La 4f": 0.13, "Y 4d": 0.89, "Sn 5s": 0.022, "Sn 5p": 0.24, "N 2p": 0.087}}, "structure": {"cell": {"a": 5.093, "c": 4.814}, "sites": [["La", "2e", 0, 0.5, 0.5], ["Y", "1a", 0, 0, 0], ["Sn", "1c", 0.5, 0.5, 0], ["N", "1b", 0, 0, 0.5]], "relaxed_in": "r²SCAN+rVV10", "starting_structure": "a calculated one from the Alexandria database"}, "ground_state": {"method": "r²SCAN+rVV10", "program": "our DFT code", "energy_above_hull_meV_per_atom": 98, "magnetic_order": "none"}, "notes_on_the_results": {"notes": ["Within 1.5 eV of the Fermi level the density of states, per eV and atom and averaged over about 0.1 eV, is highest (1.28) at +0.85 eV. Within 1.5 eV of the Fermi level it is lowest (0.051) at −1.15 eV."]}, "run_times": {"this_property": ["Our DFT code, r²SCAN+rVV10 single point with density of states (5 atoms, 392 k-points, 2,366-point k-mesh for the density of states): 31 s on 4 vCPUs (AMD EPYC)."]}}